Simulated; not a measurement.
{"formula": "La8IrSn2", "space_group": "C2/m", "property": "relaxed structure and formation energy", "method": {"name": "r²SCAN", "program": "dft", "known_error": "On alloys and other crystals with few anions or none in our tests, it missed measured formation enthalpies by 0.05 eV per atom and volumes by 1.5% on average. Its competing phases and elements may have used any of our builds. Put on one zero, their energies agreed within 0.13 meV per atom in nine of ten, but about one magnetic run in fifty ended in another state."}, "notes": ["The values with spin–orbit coupling rest on a further run, with no atom moved and the spins started along c. All the others leave it out.", "The hull is built from a list of measured and predicted phases of these elements, in the same method. Most of those were relaxed by a learned potential and then loosely by DFT, which in a few left the potential's cell as it was.", "In our tests the cohesive energies of 22 transition metals missed by 0.4 eV per atom on average, and a compound carries its elements' errors in proportion.", "The states at the Fermi level are averaged over about 0.1 eV.", "A label such as La1 counts that element's sites, in the structure's order.", "The formation energy is relative to double hcp La, fcc Ir and grey Sn.", "Our list of phases has no other structure of this formula, so none was compared.", "r²SCAN puts grey tin, the reference for Sn, about 0.1 eV per atom too far below white tin, the metal (against the real difference in Mehl et al., arXiv:2010.07168). So a metal's formation energy can be about 0.1 eV too high for each Sn atom, as our fit to measured intermetallics also finds, with a wide scatter. That changes its energy above the hull only where elemental Sn is a competing phase."], "caution": "Some of these results are doubtful; see the notes after them.", "structure": {"cell": {"a": 19.675, "b": 5.465, "c": 6.977, "beta": 109.71}, "sites": [["La", "4i", 0.0873, 0, 0.7492], ["La", "4i", 0.1466, 0, 0.3235], ["La", "4i", 0.2795, 0, 0.8564], ["La", "4i", 0.4916, 0, 0.7721], ["Ir", "2a", 0, 0, 0], ["Sn", "4i", 0.3298, 0, 0.3712]], "relaxed_in": "r²SCAN", "before_relaxation": {"source": "a calculated one from the Alexandria database", "space_group": "C2/m", "cell": {"a": 19.583, "b": 5.468, "c": 7.011, "beta": 110.78}, "sites": [["La", "4i", 0.0888, 0, 0.7495], ["La", "4i", 0.1464, 0, 0.3295], ["La", "4i", 0.2826, 0, 0.8585], ["La", "4i", 0.4915, 0, 0.7697], ["Ir", "2a", 0, 0, 0], ["Sn", "4i", 0.3282, 0, 0.3687]]}}, "values": {"formation_energy_eV_per_atom": -0.554, "energy_above_hull_meV_per_atom": 64, "cohesive_energy_eV_per_atom": 4.65, "band_gap_eV": 0.0, "states_at_fermi_level_per_eV_per_atom": 1.03, "unenhanced_sommerfeld_coefficient_mJ_per_K2_per_mol_of_atoms": 2.43, "density_g_per_cm3": 7.25, "volume_Å3_per_atom": 32.1, "magnetic_order": "ferromagnetic", "kind_of_order_is_decided_in_this_method": false, "net_moment_μB_per_formula_unit": 0.71, "formation_energy_with_spin_orbit_eV_per_atom": -0.551, "band_gap_with_spin_orbit_eV": 0.0, "states_at_fermi_level_with_spin_orbit_per_eV_per_atom": 1.04, "dimensions_of_bonding": 3, "is_polar": false, "nearest_neighbours_Å": {"La–Ir": 2.84, "La–La": 3.08, "La–Sn": 3.39}, "neighbours": {"La1": "1 Ir at 2.84 Å, 8 La at 3.35 to 4.13 Å and 2 Sn at 3.43 Å", "La2": "1 Ir at 3.00 Å, 3 Sn (2 at 3.40 and 1 at 3.51 Å) and 7 La at 3.52 to 3.78 Å", "La3": "4 Sn (1 at 3.39, 2 at 3.51 and 1 at 3.83 Å) and 10 La at 3.52 to 4.41 Å", "La4": "10 La at 3.08 to 4.41 Å, 2 Ir at 3.14 Å and 2 Sn at 3.46 and 3.96 Å", "Ir": "8 La (2 at 2.84, 2 at 3.00 and 4 at 3.14 Å) [distorted cube]", "Sn": "11 La at 3.39 to 3.96 Å"}, "lowest_mixture_of_other_formulas": [{"formula": "La5IrSn2", "space_group": "Pbam", "share_of_atoms": 0.727, "formation_energy_eV_per_atom": -0.85, "structure_is_from": "Alexandria"}, {"formula": "La", "share_of_atoms": 0.273}], "energy_above_that_mixture_meV_per_atom": 64}, "notes_on_the_results": {"notes": ["DFT reaches this structure both by itself and after a learned potential has taken the relaxation's first steps. No distortion of lower symmetry was looked for, except any that an order of spins or orbitals brings, so the crystal may be unstable against one.", "The magnetic order is undecided, since the lowest states are too close to rank with confidence. DFT often gives a metal weak moments that the real one lacks, so this one's may not be real."]}, "run_times": {"relaxation_and_ground_state": ["The learned potential PET-MAD, first guess at the structure, which DFT may not use (11 atoms): 13 s on 4 vCPUs (Intel Xeon).", "r²SCAN single point, 3 runs (11 atoms): from 22 s (120 k-points, light settings) to 49 s (36 k-points, spin-polarised) on 4 vCPUs (AMD EPYC), summing to 2.0 min.", "r²SCAN single point, 12 runs (11 atoms): from 17 s (120 k-points, spin-polarised, light settings) to 61 s (243 k-points, spin-polarised) on 16 vCPUs (AMD EPYC), summing to 5.8 min.", "r²SCAN relaxation, 3 runs (11 atoms, spin-polarised, 7 steps): from 47 s (48 k-points) to 95 s (144 k-points) on 16 vCPUs (AMD EPYC), summing to 3.9 min.", "r²SCAN single point with band energies (11 atoms, 243 k-points, bands at 164 k-points, spin-polarised): 86 s on 16 vCPUs (AMD EPYC).", "r²SCAN single point with density of states (11 atoms, 64 k-points, 512-point k-mesh for the density of states, spin-polarised): 40 s on 16 vCPUs (AMD EPYC).", "r²SCAN+SOC single point with density of states (11 atoms, 64 k-points, 512-point k-mesh for the density of states): 3.7 min on 16 vCPUs (AMD EPYC).", "Together these used 4.3 vCPU-hours."]}}